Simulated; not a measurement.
{"material": "amorphous Sb₃₅Ge₇Te₅₈", "nominal_atomic_percent": {"Ge": 7.0, "Sb": 35.0, "Te": 58.0}, "how_its_cells_were_made": "A learned potential (a NEP) cooled 6 melts of about 100 atoms (starting temperature 1200 K) at 0.7 to 6.3 K/ps, under 0.3 GPa, and another, PET-MAD, annealed them. VASP, in r²SCAN+rVV10 without spin, then relaxed each glass's atoms and volume at 0 K. The melts were cooled under a load, which was chosen to bring six trial glasses near their measured densities. So fast a quench leaves more disorder than a real glass has, and the composition may really crystallise or unmix.", "remarks": ["Some of these results are doubtful; see the notes after them."], "cells": 5, "density": {"method": "The volume that VASP's r²SCAN+rVV10 gave after the learned potential's quench.", "known_error": "It was about 4% under the measured density in 32 chalcogenide glasses and films.", "g_per_cm3": 5.77}, "thermal_conductivity": {"method": "Calculated by the harmonic theory of Allen and Feldman, in r²SCAN+rVV10 without spin, by our plane-wave PAW DFT code. That relaxed each cell's atoms again at its volume, to 0.003 eV/Å, and found its force constants by perturbation theory, at 300 eV and Γ. They were interpolated to 4×4×4 wavevectors, with the long-ranged forces of the Born charges. Those forces are left out in cells 2 and 4, and the levels there are smeared by 0.05 eV. A mode's diffusivity sums its couplings to the others by the heat flux, and we gave that sum's delta function a Gaussian's standard deviation of 0.26 to 0.28 meV, which is four spacings of the lower half of the modes. The modes have Bose–Einstein statistics, and the structure is frozen at every temperature. Anharmonicity, the long free paths of sound waves, any electrons' heat and a film's interfaces are left out.", "known_error": "It usually reads low, and it failed its check on changes. For about 35 chalcogenide glasses and films at room temperature, it gave a median of about 0.75 of the measured value, and 0.6 to 1.15 for eight in ten. Most bulk selenides read about 0.7, as did Ge₂Sb₂Te₅, the best-measured film, while one laboratory's films and two Te-rich glasses mostly read high. It followed the changes among bulk Ge–Ga–Se glasses, but among like tellurides it did worse than assuming none. Other temperatures are unchecked, and many such glasses soften or crystallise below 600 K.", "numerical_tests": "In tests on about ten chalcogenide cells, another k-point moved the value at 300 K by up to 4%, and the recommended 500 eV by about 1% at most. Leaving out the Born charges' forces lowered it by 2 to 6%. VASP's force constants, with our own sum, gave 7% more in one cell. Twice the atoms moved GeSe₂'s by −1 ± 3%.", "cautions": ["Some of these results are doubtful; see the notes after them."], "at_300_k_w_per_m_k": 0.159, "its_standard_error_over_the_cells": 0.007, "by_cell_at_300_k_w_per_m_k": {"1": 0.142, "2": 0.153, "3": 0.183, "4": 0.167, "5": 0.15}, "thermal_diffusivity_at_300_k_mm2_per_s": 0.137, "by_temperature_w_per_m_k": {"100 K": 0.148, "150 K": 0.155, "200 K": 0.157, "250 K": 0.158, "300 K": 0.159, "400 K": 0.16, "500 K": 0.16, "600 K": 0.16}, "notes_on_the_results": {"cautions": ["In cells 2 and 3, some interpolated modes away from Γ are imaginary, and are left out.", "Cell 2: Its response to a field was very uneven, or off by over 10% by the program's estimate, so it was run again without the field."]}}, "minimum_thermal_conductivity": {"method": "Cahill and Pohl's formula, for comparison, with the speeds of sound from Voigt's averages of VASP's r²SCAN+rVV10 elastic constants. For those a learned potential proposed how the ions follow a strain.", "known_error": "It reads high. For about 35 chalcogenides, the value at 300 K was a median 1.3 times the measured one, and 1.1 to 2.1 for eight in ten. Such cells' Young's moduli average about 14% under the measured ones, so the speeds are probably a little low.", "longitudinal_and_transverse_speeds_km_per_s": [2.22, 1.18], "at_300_k_w_per_m_k": 0.24, "at_high_temperature_w_per_m_k": 0.24}, "thermodynamics": {"method": "Our harmonic sums over the same r²SCAN+rVV10 modes of our DFT code, at constant volume.", "known_error": "They weren't checked against measurements. They leave out anharmonicity, expansion, the glass transition and the configurational entropy.", "heat_capacity_j_per_g_k": {"100 K": 0.172, "150 K": 0.189, "200 K": 0.195, "250 K": 0.199, "300 K": 0.2, "400 K": 0.202, "500 K": 0.203, "600 K": 0.204}, "vibrational_entropy_at_300_k_j_per_k_and_mole_of_atoms": 50.0, "zero_point_energy_mev_per_atom": 17.3}, "vibrations": {"method": "Our sums over the same harmonic r²SCAN+rVV10 modes and Allen–Feldman diffusivities of our DFT code, with the cells pooled. A participation ratio is 1 where all atoms share a mode's energy equally.", "known_error": "They weren't checked against measurements. In four cells of various glasses, VASP's wavenumbers agreed within about 5 cm⁻¹ (root mean square). So small a cell describes the lowest band poorly, and overstates a localised mode's participation ratio.", "columns": ["per cent of the modes", "their mean diffusivity in mm²/s", "per cent of the conductivity at 300 K", "their mean participation ratio at Γ", "per cent of the infrared intensity at Γ, by the Born charges of cells 1, 3 and 5"], "by_wavenumber_per_cm": {"0 to 20": [3.5, 0.505, 13.3, 0.43, 1.0], "20 to 40": [13.0, 0.272, 26.2, 0.51, 6.1], "40 to 60": [16.7, 0.189, 23.5, 0.5, 9.4], "60 to 80": [15.4, 0.137, 15.6, 0.46, 16.4], "80 to 100": [10.3, 0.086, 6.5, 0.3, 14.6], "100 to 120": [7.6, 0.068, 3.7, 0.19, 17.5], "120 to 140": [8.7, 0.067, 4.2, 0.24, 16.1], "140 to 160": [12.3, 0.056, 4.9, 0.25, 10.6], "160 to 180": [8.9, 0.034, 2.1, 0.18, 4.6], "180 to 200": [1.3, 0.003, 0.0, 0.04, 1.1], "200 to 220": [1.3, 0.003, 0.0, 0.03, 1.7], "220 to 240": [0.8, 0.001, 0.0, 0.02, 0.8], "260 to 280": [0.1, 0.0, 0.0, 0.02, 0.1]}}, "dielectric_response": {"method": "Perturbation theory in r²SCAN+rVV10 by our DFT code, on one shifted k-point, with the ions' part from the harmonic modes at Γ. One soft mode can dominate that part in a cell, so these are medians over cells 1, 3 and 5.", "known_error": "These weren't checked against measurements, and defect levels in a quenched cell's gap can inflate them. In 99 chalcogenide cells the electronic constant was a median 6% above that of a method in VASP, and the static one 9%. In cells 1, 3 and 5, the program warned that the k-points may be too few for this response.", "electronic_dielectric_constant": 19.1, "static_dielectric_constant": 47.1, "mean_born_charges_e": {"Ge": 2.19, "Sb": 3.48, "Te": -2.35}}, "notes_on_the_results": {"remarks": ["3 of the 6 melts showed Bragg peaks at first, and ended amorphous only when cooled again, faster.", "1 of the 6 melts ended with crystallites or stacked layers, and is left out."]}, "run_times": ["r²SCAN+rVV10 relaxation, perturbation theory with a field and Allen–Feldman sums in our DFT code, 4 runs (98 to 102 atoms): 3,039 to 4,052 s each on 16 vCPUs (AMD EPYC).", "r²SCAN+rVV10 relaxation, perturbation theory and Allen–Feldman sums in our DFT code, 2 runs (98 to 102 atoms): 2,775 to 3,444 s each on 16 vCPUs (AMD EPYC)."]}